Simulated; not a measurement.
{"formula": "Rh5AgIn4", "space_group": "P4/mmm", "property": "orbital make-up of the electronic states", "method": {"name": "r²SCAN, with Löwdin's projections of the states", "program": "our DFT code", "known_error": "In our tests on 61 crystals, our DFT code and VASP agreed within 0.05 eV on a centre and 1 point on a share nine times in ten, but another choice of orbitals often changes a share by 10 to 60% of itself, and typically moves a centre by 0.1 eV, or by 0.3 for an early metal's d and 0.7 for a metal's p."}, "notes": ["Our DFT code projects the states on free atoms' orbitals, made orthogonal by Löwdin's method, and our own script averages over energy, so counts and shares are approximate.", "A shell's centre is the mean energy of the middle 80% of its filled states, over all its element's atoms, and its marks are the means around their 10% and 90% points. Its count includes its share of the bonds, so a formally empty shell has one too.", "Energies are from the Fermi level, and states are counted down to −12 eV, or −17 for In 5s and In 5p. A shell may have gaps between its marks, so its centre is a mean and needn't be a level. Weight in a distant band can pull a mark far out, and the centre too.", "Densities of states are of both spins, and are converged to about 5%, except beside narrow peaks and in dips. Those at the Fermi level are averaged over about 0.1 eV, so beside a steep edge they take in its tail.", "The rest of the states lies in shells that aren't named, such as most elements' outer s, or in no orbital, as between the atoms. Most metals' empty p shells aren't projected on, so their neighbours' counts and shares take in part of that weight.", "These states are calculated without spin–orbit coupling, which would split In 5p."], "structure": {"cell": {"a": 3.201, "c": 15.885}, "sites": [["Rh", "1a", 0, 0, 0], ["Rh", "2g", 0, 0, 0.1996], ["Rh", "2g", 0, 0, 0.3969], ["Ag", "1d", 0.5, 0.5, 0.5], ["In", "2h", 0.5, 0.5, 0.1015], ["In", "2h", 0.5, 0.5, 0.3054]], "relaxed_in": "r²SCAN", "starting_structure": "a calculated one from the Alexandria database"}, "values": {"filled_shells": {"Rh 4d": {"electrons_per_atom": 8.5, "centre_eV": -2.18, "lower_mark_eV": -4.3, "upper_mark_eV": -0.7}, "Ag 4d": {"electrons_per_atom": 9.8, "centre_eV": -4.17, "lower_mark_eV": -5.0, "upper_mark_eV": -1.9}, "In 5s": {"electrons_per_atom": 1.0, "centre_eV": -6.76, "lower_mark_eV": -8.9, "upper_mark_eV": -3.8}, "In 5p": {"electrons_per_atom": 2.0, "centre_eV": -4.02, "lower_mark_eV": -7.5, "upper_mark_eV": -1.4}}, "states_at_the_fermi_level_per_eV_per_atom": 0.32, "mean_states_per_eV_per_atom_in_ranges_from_the_fermi_level": {"−1.5 to 0 eV": 1.02, "−0.3 to 0 eV": 0.39, "0 to 0.3 eV": 0.32, "0 to 1.5 eV": 0.39}, "shares_at_the_fermi_level_percent": {"Rh 4d": 75, "In 5p": 14, "Ag 4d": 3, "In 5s": 1, "the rest": 6}, "states_at_the_fermi_level_per_eV_per_atom_of_its_element": {"Rh 4d": 0.48, "Ag 4d": 0.11, "In 5s": 0.011, "In 5p": 0.11}}, "ground_state": {"method": "r²SCAN", "program": "our DFT code", "energy_above_hull_meV_per_atom": 40, "magnetic_order": "none"}, "notes_on_the_results": {"notes": ["Within 1.5 eV of the Fermi level the density of states, per eV and atom and averaged over about 0.1 eV, is highest (1.89) at −1.45 eV. Within 1.5 eV of the Fermi level it is lowest (0.31) at +0.05 eV."]}, "run_times": {"this_property": ["Our DFT code, r²SCAN single point with density of states (10 atoms, 363 k-points, 2,000-point k-mesh for the density of states): 16 s on 16 vCPUs (AMD EPYC)."]}}